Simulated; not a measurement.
{"formula": "CaPt2GeSi", "space_group": "P4/nmm", "property": "electric field gradients and quadrupole couplings", "method": {"name": "r²SCAN", "program": "dft", "known_error": "These runs use's own PAW data, which differ from the ground state's."}, "notes": ["The gradients are for atoms at rest. Vzz is the tensor's principal value of largest size. A coupling is the size of eQVzz/h, for the isotope's tabulated quadrupole moment Q (Stone, IAEA, INDC(NDS)-0833, 2021). A site's number counts its element's sites in the structure's order.", "Spin–orbit coupling is left out, which can move the gradients at and beside Pt. In our tests it moved some heavy elements' by next to nothing, and Bi's in Bi₂Se₃ by over half."], "caution": "Some of these results are doubtful; see the notes after them.", "structure": {"origin_choice": 2, "cell": {"a": 4.209, "c": 10.193}, "sites": [["Ca", "2c", 0.25, 0.25, 0.2565], ["Pt", "2a", 0.75, 0.25, 0], ["Pt", "2c", 0.25, 0.25, 0.6188], ["Ge", "2c", 0.25, 0.25, 0.8631], ["Si", "2b", 0.75, 0.25, 0.5]], "relaxed_in": "r²SCAN", "starting_structure": "a calculated one from the Open Quantum Materials Database"}, "values": {"sites": {"Ca": {"Vzz_1e21_V_per_m2": 0.77, "asymmetry": 0.0, "isotope": "43Ca", "quadrupole_coupling_size_MHz": 0.76, "highest_NQR_line_MHz": 0.163}, "Pt1": {"Vzz_1e21_V_per_m2": 2.99, "asymmetry": 0.0, "Vzz_axis": "along c"}, "Pt2": {"Vzz_1e21_V_per_m2": 2.21, "asymmetry": 0.0, "Vzz_axis": "along c (towards a neighbouring Ge)"}, "Ge": {"Vzz_1e21_V_per_m2": -2.51, "asymmetry": 0.0, "isotope": "73Ge", "quadrupole_coupling_size_MHz": 11.9, "highest_NQR_line_MHz": 1.98}, "Si": {"Vzz_1e21_V_per_m2": -2.69, "asymmetry": 0.0}}}, "ground_state": {"method": "r²SCAN", "program": "dft", "energy_above_hull_meV_per_atom": 11, "magnetic_order": "none"}, "notes_on_the_results": {"notes": ["By Löwdin's projections in the DFT code, Pt1's d orbitals hold 9.00 electrons, and dxy + dx²−y² − (dxz + dyz)/2 − dz² is −0.05, with z along the axis of Vzz; Pt2's d orbitals hold 8.97 electrons, and dxy + dx²−y² − (dxz + dyz)/2 − dz² is −0.07, with z along the axis of Vzz. These counts move charge from anions to cations, so they compare only between sites with like neighbours, and to about 0.03 electron. A positive imbalance makes Vzz more positive, but uneven p orbitals, which aren't counted, often outweigh it.", "The gradient at Pt1 and Pt2 is what is left of large parts that cancel.", "At Ca, Ge and Si, a coarser mesh of k-points may change the gradient by up to a quarter, or by 0.04 × 10²¹ V/m² where it is small.", "We haven't compared a gradient at Pt1 and Pt2 with measurement, so the known error doesn't cover it.", "The remaining notes are on the crystal's structure and ground state.", "Another structure of this formula, one from OQMD in space group P4/nmm too but with its atoms arranged differently, lies 11 meV per atom below the crystal."]}, "run_times": {"this_property": ["r²SCAN single point with electric field gradients (10 atoms, 2,250 k-points): 87 s on 4 vCPUs (Intel Xeon).", "r²SCAN single point with electric field gradients on a coarser k-mesh as a check (10 atoms, 1,024 k-points): 98 s on 4 vCPUs (Intel Xeon).", "r²SCAN single point (10 atoms, 486 k-points): 24 s on 4 vCPUs (Intel Xeon).", "Together these used 14 vCPU-minutes."]}}